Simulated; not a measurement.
{"formula": "ThNiSiH", "space_group": "P3m1", "property": "Bader charges", "method": {"name": "r²SCAN, with Bader's analysis of the density", "program": "our DFT code", "known_error": "In our tests on over 100 crystals, our DFT code's and VASP's mean charges of an element differed by 0.01 e in the median, and by about 0.3 e at most, in perchlorates, where our DFT code's match a calculation with all the electrons."}, "notes": ["A Bader charge is not an oxidation state: in a salt it's usually smaller, and in an alloy it also counts how the atoms share the space.", "Our own script averages the atoms' charges, and gives any maximum of the density on a bond between two like atoms of a non-metal or metalloid to those atoms.", "Electrons between the atoms, as in an electride, count as an atom's unless the density has a maximum there.", "The values leave out spin–orbit coupling."], "structure": {"cell": {"a": 4.113, "c": 4.112}, "sites": [["Th", "1a", 0, 0, 0], ["Ni", "1b", "1/3", "2/3", 0.4711], ["Si", "1c", "2/3", "1/3", 0.5124], ["H", "1b", "1/3", "2/3", 0.0798]], "relaxed_in": "r²SCAN", "starting_structure": "a calculated one from the Alexandria database"}, "values": {"mean_charges_e": {"Th": 1.91, "Ni": -0.58, "Si": -0.85, "H": -0.48}, "mean_basin_volumes_Å3": {"Th": 20.8, "Ni": 14.4, "Si": 19.9, "H": 5.1}}, "ground_state": {"method": "r²SCAN", "program": "our DFT code", "energy_above_hull_meV_per_atom": 0, "magnetic_order": "none"}, "run_times": {"this_property": ["Our DFT code, r²SCAN single point with Bader charges (4 atoms, 3,888 k-points): 44 s on 4 vCPUs (Intel Xeon)."]}}